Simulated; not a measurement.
{"formula": "La5Sn3Cl", "space_group": "P6_3/mcm", "property": "a calculation that gave no result", "of": {"calculation": "magnetocrystalline anisotropy", "settings": {"functional": "r2SCAN", "self-consistent": false}}, "method": {"name": "magnetocrystalline anisotropy, for the crystal as relaxed in r²SCAN", "program": "dft"}, "notes": ["The remaining notes are on the crystal's structure and ground state.", "r²SCAN can give a metal moments that are too large, or that the real one lacks, and can choose the wrong order."], "structure": {"cell": {"a": 9.655, "c": 6.976}, "sites": [["La", "4d", "1/3", "2/3", 0], ["La", "6g", 0.2635, 0, 0.25], ["Sn", "6g", 0.6128, 0, 0.25], ["Cl", "2b", 0, 0, 0]], "relaxed_in": "r²SCAN", "starting_structure": "a measured one from the Crystallography Open Database"}, "ground_state": {"method": "r²SCAN", "program": "dft", "energy_above_hull_meV_per_atom": 0, "magnetic_order": "ferromagnetic"}, "notes_on_the_results": {"notes": ["The anisotropy is not settled, since the spins' response to spin–orbit coupling could not be solved."]}, "run_times": {"this_calculation": ["r²SCAN single point with force-theorem magnetic anisotropy, stopped by an error (18 atoms, 96 k-points, spin-polarised): 1.8 min on 16 vCPUs (AMD EPYC)."]}}